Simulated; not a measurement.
{"formula": "Ba13Sn8Si6P22", "space_group": "I-42m", "property": "spin–orbit splittings at the band edges", "method": {"name": "r²SCAN with spin–orbit coupling", "program": "dft", "known_error": "In our tests on 11 semiconductors with no atom heavier than tellurium, r²SCAN's split-off energies were typically 5% under the measured ones (in Carrier and Wei, arXiv:cond-mat/0403409), while its gaps are usually too narrow, and its spin splittings have had only one test against measurement (Sakano et al., arXiv:1205.3005)."}, "notes": ["The bands, and so the gap, were made self-consistent with spin–orbit coupling, with no atom moved.", "Coordinates of k are in the reciprocal axes of the conventional cell."], "caution": "The crystal's structure or ground state is in some doubt; see the notes after the results.", "values": {"r²SCAN_gap_without_the_coupling_eV": 1.1, "r²SCAN_gap_with_the_coupling_eV": 1.09, "valence_top_at": "zone-boundary point k = (0.5, 0.5, 0)", "conduction_bottom_at": "zone-boundary point k = (1, 0, 0)", "valence_spin_splitting_meV": 0, "valence_spin_splitting_coefficient_α_eV_Å": 0.07, "conduction_spin_splitting_meV": 0, "conduction_spin_splitting_coefficient_α_eV_Å": "under 0.05"}, "structure": {"cell": {"a": 14.086, "c": 13.406}, "sites": [["Ba", "2a", 0, 0, 0], ["Ba", "8i", 0.1696, 0.1696, 0.3263], ["Ba", "16j", 0.1252, 0.3648, 0.5811], ["Sn", "16j", 0.0508, 0.2286, 0.83], ["Si", "4d", 0, 0.5, 0.25], ["Si", "8i", 0.084, 0.084, 0.597], ["P", "4e", 0, 0, 0.2928], ["P", "8g", 0.1837, 0, 0.5], ["P", "8i", 0.1712, 0.1712, 0.9657], ["P", "8i", 0.1765, 0.1765, 0.6948], ["P", "16j", 0.0919, 0.4019, 0.3425]], "relaxed_in": "r²SCAN+rVV10", "starting_structure": "a guess, made by putting other elements into another crystal's structure, and relaxing or resizing it with learned potentials"}, "ground_state": {"method": "r²SCAN+rVV10", "program": "dft", "energy_above_hull_meV_per_atom": 0, "magnetic_order": "none"}, "notes_on_the_results": {"notes": ["Without the coupling, the valence edge at the zone-boundary point k = (0.5, 0.5, 0) has three levels within 139 meV. With it, the second pair of levels there lies 90 meV lower than the first, and the third 142 meV lower. The closest fit to one threefold level has a split-off energy of 18 meV. That doesn't count as a value, since unrelated levels can fit so small an energy by chance.", "Without the coupling, the conduction edge isn't a threefold level that lies clear of the other bands, so it gets no split-off energy.", "Spins at the valence edge: the band's two branches lie within 1 meV of each other. Near the zone-boundary point k = (0.5, 0.5, 0) they part by 2αk, with a linear coefficient α of 0.07 eV Å along [1 1 0], under 0.05 along [1 −1 0], and next to nothing at right angles to both. The spins turn the opposite way to k as k goes round the point, in Dresselhaus's pattern. Their component along any one axis makes up at most 86% of their squared length, with each direction of k weighted by its splitting squared. The points that are equivalent to it, or nearly, have other axes, and over them all the share is 50%. Rashba's pattern makes up 15% of the spins' squared length, with the same weights.", "Spins at the conduction edge: the band's two branches lie within 1 meV of each other. Near the zone-boundary point k = (1, 0, 0) they have no splitting that is linear in k, or one with a coefficient under 0.05 eV Å.", "The remaining notes are on the crystal's structure and ground state.", "At its size, the gap in r²SCAN+rVV10 is typically 20 to 40% too narrow, by our tests, and can be under half the real one."]}, "run_times": {"this_property": ["r²SCAN single point (49 atoms, 2×2×2 k-mesh): 25 s on 4 vCPUs (AMD EPYC).", "r²SCAN single point (49 atoms, 3×3×3 k-mesh): 21 s on 16 vCPUs (AMD EPYC).", "r²SCAN single point with band energies, 3 runs (49 atoms, 2×2×2 k-mesh): from 35 s (bands at 15 k-points) to 58 s (bands at 30 k-points) on 16 vCPUs (AMD EPYC), summing to 2.2 min.", "r²SCAN+SOC single point with band energies (49 atoms, 2×2×2 k-mesh, with a search for the band edges over many further k-points): 6.3 min on 16 vCPUs (AMD EPYC).", "Together these used 2.4 vCPU-hours."]}}